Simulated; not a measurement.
{"material": "amorphous SiO₂/largely crystalline HfO₂ with an oxide layer of 50% Al and 50% Po", "family": "dipole layers between amorphous silica and largely crystalline hafnia", "design": {"dopant": "Al", "codopant": "Po", "share": 50}, "added_cations_1e14_per_cm2": {"Al": 3.63, "Po": 3.63}, "method": "Learned potentials made this structure. NEP89 quenched the two films, and PET-MAD relaxed them, and then, with every mass set to 25 u, melted the middle of the stack at 5000 K, held it at 3200 K for 4.5 ps, cooled it to 1400 K in 9 ps and then to 100 K, and relaxed it. r²SCAN at 500 eV (PAW, Γ point, dipole correction) then relaxed it for up to 12 steps, towards 0.12 eV/Å. Atoms tagged 0 stayed where the potentials put them, and those tagged 2 moved as one body. The undoped stacks' and crystalline oxides' values were calculated beforehand in the DFT code, with the same PAW files. A threshold shift is the vacuum step of a blank, which is the same stack with a layer of HfO₂, less this stack's.", "check_against_measurements": "This method missed its check: for six elements, differences between mean shifts were 0.32 V off, where 0.25 was allowed and predicting no change gives 0.44. That supports a large change's direction, and not its size. The other quantities are unchecked. Measured with Al alone, in other stacks: +40 mV for each 10¹⁴/cm² (Suarez-Segovia et al., IEEE Electron Device Letters), and +0.12 V for 0.56 nm of its oxide (Zheng et al., IEEE Transactions on Electron Devices, 2022). No measured shift was compared for Po.", "limits": "There is no silicon channel, gate metal or fixed charge, and the layer was put at the interface by hand. The potentials have no explicit long-range electrostatics. PET-MAD's energies favour large dipoles more than r²SCAN's do, so it probably exaggerates differences between layers. The slab's free faces can set its gap. The melt's height is fixed by an assumed volume for each oxide, which the added thickness mostly repeats.", "note": "This is one small glass. Its step scatters from glass to glass by 0.6 to 1.2 V, depending on the layer, so only the mean of many is a prediction. A state's shares are as the DFT code divides it among the atoms, and another division would give other shares.", "zero_of_the_shifts": "The blank only adds HfO₂ to HfO₂, which should shift nothing, yet its vacuum step lies 0.26 ± 0.05 V from that of the stack with no layer, for an unknown cause. So the zero of these shifts is unsure by about that much, and those from the blank were mostly more negative than the measured ones.", "threshold_shift_of_all_cells_V": {"mean": -0.625, "standard_error": 0.078, "cells": 123, "mean_from_the_stack_with_no_layer": -0.358}, "r2SCAN": {"vacuum_step_hafnia_less_silica_eV": -0.5, "slab_gap_eV": 2.748, "highest_filled_state_shares": {"Si": 0.0, "O": 0.95, "Hf": 0.04, "Po": 0.0, "Al": 0.0}, "lowest_empty_state_shares": {"Si": 0.02, "O": 0.46, "Hf": 0.0, "Po": 0.49, "Al": 0.03}, "threshold_shift_V": -1.027, "largest_force_left_eV_per_angstrom": 0.159, "dopants": {"Al": {"effective_coordination_number": 3.87, "oxygen_bond_angstrom": 1.766, "share_of_its_oxygens_on_Si": 0.47, "share_of_its_oxygens_on_Hf": 0.4}, "Po": {"effective_coordination_number": 3.64, "oxygen_bond_angstrom": 2.078, "share_of_its_oxygens_on_Si": 0.13, "share_of_its_oxygens_on_Hf": 0.6}}, "Si_O_Si_bridges": 43, "oxygens_on_one_Si": 10, "O_O_bonds": 0}, "structure_from_the_learned_potentials": {"cell_angstrom": [10.5, 10.5, 29.0], "elements": "Si O O O O O O O O O Si O Si O O Si Si Si O O O O Si O O O O O Si O O Si O O O Si Si O O O O O O O O Si O Si O O Si Si Si O Si Si Si Si O O Si O O Si O O O Si O O Si O O O Hf Hf Hf O O Hf Hf O O O O Hf O O O Hf O O Hf O O O Hf O O Hf Hf Hf O Hf O O O O Hf O Hf O O O Hf Hf O O O O Hf O Hf O Hf O O O O Hf O O O O O O O Hf O O O O Hf Hf Po O O O O Al O O Po Al O Al O Po Al O O O O Po O O", "tags": "1011111110001011000010010010010011111100010010001011111110001100110001112112111111112222111212121212212112212222211121222121221212221121112112221111111111111111111111", "positions_angstrom": [[6.78, 3.882, 11.088], [1.604, 3.578, 8.615], [9.034, 1.635, 9.58], [0.476, 2.734, 10.896], [6.369, 4.883, 12.34], [8.16, 9.722, 9.81], [7.046, 10.37, 12.303], [6.35, 4.667, 9.746], [5.723, 9.09, 10.492], [5.848, 6.997, 8.978], [1.526, 3.075, 7.082], [8.261, 9.441, 5.351], [7.919, 0.981, 13.185], [1.726, 1.472, 7.017], [1.645, 5.053, 10.746], [0.995, 5.656, 12.103], [8.939, 3.014, 5.997], [4.393, 4.19, 7.024], [9.164, 0.213, 7.474], [5.529, 4.785, 5.966], [5.851, 2.562, 10.962], [5.599, 0.946, 6.18], [9.341, 0.075, 5.857], [10.047, 6.342, 11.69], [7.541, 5.536, 7.536], [2.897, 3.779, 6.419], [4.143, 0.571, 10.656], [0.413, 10.182, 5.595], [8.28, 0.438, 8.795], [1.912, 6.838, 12.636], [4.138, 5.215, 8.257], [7.196, 8.347, 5.983], [4.118, 5.267, 13.642], [8.268, 8.15, 11.609], [1.132, 0.068, 10.407], [9.41, 2.341, 10.962], [1.434, 9.244, 9.5], [4.32, 1.905, 12.971], [1.435, 9.415, 7.835], [3.192, 10.084, 5.946], [8.231, 4.339, 5.294], [9.221, 1.378, 12.265], [5.116, 2.912, 7.72], [6.744, 0.899, 8.51], [8.571, 6.73, 9.543], [7.1, 5.345, 5.976], [7.702, 2.66, 7.021], [7.386, 6.855, 8.479], [3.011, 8.83, 9.892], [7.171, 6.848, 5.296], [1.729, 3.542, 10.223], [5.087, 5.666, 9.502], [4.391, 2.021, 11.352], [8.368, 3.595, 11.143], [4.39, 9.723, 9.761], [9.462, 7.455, 10.674], [7.24, 9.315, 11.084], [1.708, 10.411, 6.578], [7.702, 8.119, 7.513], [9.097, 1.572, 5.206], [3.797, 4.783, 15.166], [5.504, 7.356, 12.925], [4.488, 10.1, 8.176], [6.295, 1.896, 7.318], [0.254, 8.188, 9.962], [3.343, 9.205, 13.526], [5.653, 8.899, 6.001], [4.717, 10.113, 6.566], [10.487, 3.394, 6.508], [3.134, 2.9, 10.773], [5.05, 5.892, 12.471], [4.395, 5.877, 10.962], [4.662, 5.926, 23.794], [0.987, 5.943, 20.226], [5.083, 5.874, 18.147], [6.101, 9.43, 22.268], [10.047, 2.554, 18.304], [10.175, 4.962, 15.446], [1.056, 9.228, 20.144], [7.457, 0.806, 19.594], [10.332, 7.52, 19.321], [5.968, 0.774, 18.139], [8.817, 2.475, 19.917], [6.266, 5.762, 20.13], [2.221, 5.928, 23.743], [0.851, 2.429, 22.262], [9.913, 9.428, 23.794], [4.986, 0.679, 21.976], [1.044, 4.285, 17.992], [4.791, 2.233, 17.51], [8.743, 6.242, 19.63], [10.235, 7.679, 21.98], [3.072, 7.93, 19.715], [4.988, 7.678, 21.981], [5.856, 9.234, 15.141], [10.237, 4.179, 21.978], [8.462, 5.812, 16.89], [2.221, 2.429, 23.736], [8.791, 8.816, 19.148], [8.767, 4.177, 23.371], [6.104, 2.428, 22.272], [7.476, 4.089, 19.647], [9.913, 5.928, 23.794], [7.169, 7.694, 19.608], [1.892, 7.453, 18.208], [4.987, 4.177, 21.98], [2.262, 0.676, 21.78], [1.675, 7.487, 15.321], [0.852, 5.929, 22.268], [2.221, 9.432, 23.741], [3.514, 4.176, 23.368], [7.472, 2.431, 23.75], [7.515, 4.174, 21.787], [5.915, 1.407, 15.741], [2.112, 4.224, 19.634], [1.393, 6.147, 16.666], [7.514, 0.684, 21.787], [0.959, 2.482, 20.112], [7.514, 7.678, 21.786], [4.662, 9.428, 23.792], [3.515, 0.677, 23.366], [4.954, 7.699, 18.991], [6.101, 5.927, 22.27], [6.329, 2.425, 20.171], [3.516, 7.677, 23.37], [7.471, 9.432, 23.741], [6.508, 9.541, 20.218], [2.264, 4.18, 21.782], [0.243, 2.483, 16.112], [8.766, 7.678, 23.37], [9.915, 2.427, 23.791], [10.235, 0.678, 21.976], [0.562, 4.459, 13.117], [10.139, 6.827, 17.406], [4.662, 2.426, 23.794], [3.375, 2.405, 19.025], [3.983, 5.838, 16.403], [2.207, 0.714, 19.628], [7.472, 5.929, 23.743], [7.482, 4.742, 15.402], [6.919, 6.774, 17.672], [2.264, 7.678, 21.786], [0.852, 9.428, 22.266], [8.767, 0.678, 23.371], [8.683, 5.512, 13.978], [3.201, 1.383, 16.447], [8.386, 0.33, 14.594], [0.927, 0.893, 18.071], [2.208, 4.489, 15.344], [4.974, 8.711, 13.824], [1.366, 1.874, 13.996], [4.699, 3.462, 15.422], [1.891, 0.426, 12.429], [0.785, 3.614, 14.705], [3.517, 9.825, 19.418], [5.482, 2.33, 14.279], [8.602, 1.089, 17.841], [7.164, 10.386, 16.257], [1.888, 8.144, 13.752], [0.786, 9.507, 13.296], [5.836, 3.95, 18.102], [7.009, 2.28, 13.424], [8.676, 4.083, 17.946], [1.362, 0.775, 15.985], [8.596, 7.102, 15.141], [3.534, 5.579, 19.368]]}, "structure_after_r2SCAN": {"cell_angstrom": [10.5, 10.5, 29.0], "elements": "Si O O O O O O O O O Si O Si O O Si Si Si O O O O Si O O O O O Si O O Si O O O Si Si O O O O O O O O Si O Si O O Si Si Si O Si Si Si Si O O Si O O Si O O O Si O O Si O O O Hf Hf Hf O O Hf Hf O O O O Hf O O O Hf O O Hf O O O Hf O O Hf Hf Hf O Hf O O O O Hf O Hf O O O Hf Hf O O O O Hf O Hf O Hf O O O O Hf O O O O O O O Hf O O O O Hf Hf Po O O O O Al O O Po Al O Al O Po Al O O O O Po O O", "tags": "1011111110001011000010010010010011111100010010001011111110001100110001112112111111112222111212121212212112212222211121222121221212221121112112221111111111111111111111", "positions_angstrom": [[6.727, 3.865, 11.076], [1.604, 3.578, 8.615], [9.001, 1.636, 9.589], [0.456, 2.706, 10.86], [6.255, 4.85, 12.314], [8.148, 9.687, 9.762], [7.065, 10.457, 12.188], [6.338, 4.674, 9.736], [5.687, 9.087, 10.504], [5.848, 6.997, 8.978], [1.526, 3.075, 7.082], [8.261, 9.441, 5.351], [7.896, 1.019, 13.144], [1.726, 1.472, 7.017], [1.559, 5.046, 10.719], [0.875, 5.616, 12.076], [8.939, 3.014, 5.997], [4.393, 4.19, 7.024], [9.164, 0.213, 7.474], [5.529, 4.785, 5.966], [5.804, 2.548, 10.899], [5.599, 0.946, 6.18], [9.341, 0.075, 5.857], [9.959, 6.347, 11.682], [7.541, 5.536, 7.536], [2.897, 3.779, 6.419], [4.085, 0.559, 10.627], [0.413, 10.182, 5.595], [8.28, 0.438, 8.795], [1.814, 6.784, 12.606], [4.138, 5.215, 8.257], [7.196, 8.347, 5.983], [3.936, 5.12, 13.506], [8.214, 8.157, 11.596], [1.114, 0.08, 10.337], [9.381, 2.371, 10.956], [1.415, 9.235, 9.484], [4.292, 1.86, 12.927], [1.435, 9.415, 7.835], [3.192, 10.084, 5.946], [8.231, 4.339, 5.294], [9.224, 1.432, 12.27], [5.116, 2.912, 7.72], [6.744, 0.899, 8.51], [8.566, 6.728, 9.534], [7.1, 5.345, 5.976], [7.702, 2.66, 7.021], [7.386, 6.855, 8.479], [2.988, 8.811, 9.883], [7.171, 6.848, 5.296], [1.701, 3.538, 10.218], [5.08, 5.669, 9.488], [4.355, 2.002, 11.323], [8.324, 3.611, 11.128], [4.358, 9.711, 9.754], [9.427, 7.474, 10.67], [7.221, 9.336, 11.049], [1.708, 10.411, 6.578], [7.702, 8.119, 7.513], [9.097, 1.572, 5.206], [3.587, 4.682, 15.037], [5.321, 7.276, 12.94], [4.488, 10.1, 8.176], [6.295, 1.896, 7.318], [0.23, 8.191, 9.967], [3.141, 9.212, 13.297], [5.653, 8.899, 6.001], [4.717, 10.113, 6.566], [10.487, 3.394, 6.508], [3.092, 2.892, 10.773], [4.908, 5.823, 12.428], [4.319, 5.861, 10.903], [4.31, 5.801, 23.569], [0.621, 5.88, 19.982], [4.823, 5.744, 17.963], [5.749, 9.304, 22.043], [9.75, 2.452, 18.108], [9.995, 5.013, 15.356], [0.707, 9.166, 19.932], [7.249, 0.513, 19.386], [10.077, 7.569, 19.116], [5.762, 0.519, 17.942], [8.487, 2.257, 19.708], [6.015, 5.624, 19.882], [1.869, 5.803, 23.518], [0.499, 2.303, 22.037], [9.561, 9.302, 23.569], [4.634, 0.554, 21.751], [0.74, 4.244, 17.78], [4.582, 2.03, 17.394], [8.462, 6.317, 19.162], [9.883, 7.553, 21.755], [2.825, 7.83, 19.557], [4.635, 7.552, 21.756], [5.665, 9.534, 14.763], [9.885, 4.053, 21.753], [8.28, 5.831, 16.951], [1.869, 2.303, 23.511], [8.404, 8.929, 19.02], [8.415, 4.051, 23.146], [5.752, 2.302, 22.048], [7.071, 3.808, 19.449], [9.561, 5.802, 23.569], [6.817, 7.622, 19.386], [1.666, 7.399, 18.046], [4.634, 4.051, 21.755], [1.91, 0.55, 21.556], [1.48, 7.556, 15.2], [0.5, 5.803, 22.043], [1.869, 9.306, 23.516], [3.162, 4.05, 23.144], [7.12, 2.305, 23.525], [7.162, 4.048, 21.562], [5.936, 1.484, 15.713], [1.784, 4.155, 19.422], [1.163, 6.145, 16.476], [7.162, 0.558, 21.562], [0.627, 2.393, 19.868], [7.161, 7.552, 21.561], [4.31, 9.302, 23.567], [3.163, 0.551, 23.141], [4.672, 7.574, 18.814], [5.749, 5.801, 22.045], [5.98, 2.192, 19.926], [3.164, 7.551, 23.145], [7.119, 9.306, 23.516], [6.091, 9.41, 20.027], [1.912, 4.054, 21.557], [0.003, 2.421, 15.938], [8.414, 7.552, 23.145], [9.563, 2.301, 23.566], [9.883, 0.552, 21.751], [0.41, 4.4, 13.026], [9.94, 6.955, 17.186], [4.31, 2.3, 23.57], [3.074, 2.299, 18.84], [3.773, 5.802, 16.206], [1.929, 0.644, 19.426], [7.12, 5.804, 23.518], [7.28, 4.731, 15.364], [6.576, 6.737, 17.437], [1.912, 7.552, 21.561], [0.499, 9.303, 22.041], [8.415, 0.552, 23.146], [8.42, 5.589, 14.004], [3.008, 1.193, 16.3], [8.359, 0.348, 14.535], [0.649, 0.765, 17.858], [1.999, 4.443, 15.224], [4.764, 8.725, 13.645], [1.262, 1.856, 13.886], [4.461, 3.357, 15.326], [1.786, 0.431, 12.358], [0.57, 3.585, 14.605], [3.212, 9.726, 19.258], [5.432, 2.312, 14.239], [8.358, 0.971, 17.562], [7.055, 10.326, 16.098], [1.685, 8.161, 13.614], [0.616, 9.528, 13.144], [5.534, 3.806, 17.922], [6.964, 2.309, 13.368], [8.381, 3.986, 17.843], [1.135, 0.716, 15.815], [8.276, 7.169, 15.137], [3.238, 5.464, 19.149]]}, "run_times": ["melt and quench of 2 cells with the learned potential PET-MAD, 64 runs (166 atoms): 2,505 to 5,119 s each on 4 vCPUs (AMD EPYC, Intel Xeon).", "r²SCAN relaxation, 127 runs (166 atoms): 404 to 3,787 s each on 16 vCPUs (AMD EPYC, Intel Xeon).", "HSE06 single point, 4 runs (166 atoms): 652 to 1,815 s each on 16 vCPUs (AMD EPYC, Intel Xeon)."]}